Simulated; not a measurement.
{"material": "amorphous Hf₅₆La₄₄ oxynitride with 24% N", "family": "amorphous high-κ oxides", "design": {"base": "Hf", "second": "La", "second_percent": 44, "third": null, "third_percent": 0, "fourth": null, "fourth_percent": 0, "nitrogen": 24}, "nominal_atomic_percent": {"Hf": 21.63, "La": 16.99, "N": 14.73, "O": 46.65}, "method": "One cell of this glass, which learned potentials quenched from the melt and DFT then relaxed. One cell's values scatter about the glass's. Springs kept the hot anions from pairing. So fast a quench leaves more disorder than a real glass has, and the composition may really crystallise or unmix. VASP then calculated the cells in r²SCAN+rVV10 at one k-point, without spin. A cell counts as relaxed if no force is over 0.15 eV/Å. A learned potential proposes how the ions follow a strain or a field, and directions in which it slides are pinned. That can leave one cell's modulus a fifth too high. The moduli are Voigt's averages, an upper bound. Neighbours are counted within 1.32 times the cation's usual distance to its three nearest anions, and their means are over the cations. The mean bond length averages each kind of bond's median. The formation energy is from the elements' crystals and molecules, whose runs had their own cutoff and k-meshes, with no correction. The electrons' responses are plain r²SCAN's. The spectrum is of independent electrons on a finer mesh, with the empty bands raised by HSE06's shift. Tauc's line is fitted where α is 30,000 to 200,000 per cm, and no gap is given where it ends well below the cells' lowest transitions. The index is at 633 nm, from ε∞ in a finite field, with that spectrum's dispersion.", "check_against_measurements": {"summary": "Against measurements on dense films and bulk glasses of oxides and oxynitrides, this method's mean error, and its root-mean-square error in a change, were: density 1% low and 5% (45 cases); Young's modulus 18% low and 21% (29 cases); index 1% high and 3% (34 cases); dielectric constant κ 3% low and 37% (76 cases); Tauc gap 13% low and 23% (31 cases, and 1 with no value). Over amorphous materials of all sorts, they were 1% high and 2% for 50 bond lengths, and 1% high and 13% for 53 coordination numbers. No formation energy or thermal conductivity was compared.", "properties": {"density": {"bar": "met", "least_change_taken_as_resolved": "12%"}, "Young's modulus": {"bar": "missed, with an error in a change of 21% (23% among films), against a bar of 11% and 64% for predicting no change", "least_change_taken_as_resolved": "26%"}, "refractive index": {"bar": "missed, with an error in a change of 4.1% among films, against a bar of 3.5% and 19% for predicting no change", "least_change_taken_as_resolved": "7%"}, "dielectric constant κ": {"bar": "missed, with an error in a change of 37% (45% among films), against a bar of 15% and 90% for predicting no change", "least_change_taken_as_resolved": "57%"}, "Tauc gap": {"bar": "missed, with an error in a change of 23%, against a bar of 9% and 39% for predicting no change", "least_change_taken_as_resolved": "26%"}, "mean bond length": {"bar": "missed, with an error in a change of 2.7% among films, against a bar of 2% and 22% for predicting no change", "least_change_taken_as_resolved": "4%"}, "mean coordination number": {"bar": "missed, with an error in a change of 13% (15% among films), against a bar of 10% and 69% for predicting no change", "least_change_taken_as_resolved": "17%"}}}, "known_limit": "In the comparison with measurements, five of nine films with much La or Zr had a calculated κ of 1.6 to 1.8 times the measured one, though two of LaLuO₃ had a third too little. So a rise in κ that comes from adding either may not be real.", "atoms_in_the_cell": {"Hf": 22, "La": 17, "N": 15, "O": 47}, "density_g_per_cm3": 8.221, "youngs_modulus_gpa": 110.16, "mean_coordination": 6.282, "mean_bond_length_angstrom": 2.287, "formation_energy_ev_per_atom": -3.201, "static_dielectric_constant": 24.256, "refractive_index": 2.278, "tauc_gap_ev": 3.763, "bulk_modulus_gpa": 110.999, "shear_modulus_gpa": 41.271, "electronic_dielectric_constant": 4.942, "hse06_gap_between_levels_at_gamma_ev": 3.695, "failures": [], "structure_from_the_learned_potential": {"cubic_cell_side_angstrom": 11.413, "positions_angstrom": {"Hf": [[3.402, 5.438, 5.344], [6.352, 1.686, 8.707], [9.473, 2.821, 3.424], [3.797, 2.602, 7.223], [3.105, 8.988, 7.995], [5.278, 1.773, 1.635], [0.624, 2.626, 9.298], [2.48, 3.884, 0.497], [9.362, 0.411, 8.658], [4.766, 0.214, 5.256], [5.853, 4.838, 10.896], [6.89, 9.059, 2.039], [3.696, 7.578, 10.86], [2.983, 5.773, 8.401], [1.525, 9.754, 4.843], [0.324, 5.896, 5.091], [3.099, 0.562, 10.413], [8.512, 11.279, 4.694], [4.647, 8.516, 5.128], [0.441, 5.873, 10.178], [5.73, 10.071, 10.483], [1.239, 0.464, 7.119]], "La": [[8.216, 6.616, 4.962], [1.752, 2.631, 4.306], [0.302, 1.21, 1.101], [8.846, 3.563, 10.418], [8.495, 7.96, 10.074], [3.345, 9.962, 2.01], [6.984, 9.743, 7.236], [6.352, 3.313, 4.985], [0.646, 9.539, 10.568], [1.614, 6.832, 2.361], [10.276, 9.041, 2.707], [9.631, 3.637, 6.829], [5.296, 6.277, 2.521], [6.34, 6.262, 7.919], [8.546, 0.36, 0.809], [10.492, 8.785, 6.92], [9.048, 5.611, 1.639]], "N": [[1.978, 7.363, 9.317], [3.697, 9.786, 9.834], [1.899, 5.033, 4.017], [10.776, 4.328, 9.288], [1.148, 9.322, 2.913], [1.836, 2.245, 10.905], [7.922, 7.47, 2.484], [3.478, 10.148, 4.465], [5.639, 1.729, 6.742], [6.614, 10.797, 5.058], [1.473, 9.801, 7.171], [7.584, 5.672, 10.093], [7.158, 11.344, 9.318], [4.613, 6.053, 9.714], [4.883, 0.22, 0.392]], "O": [[8.144, 10.452, 2.713], [4.457, 3.399, 0.745], [9.935, 0.894, 2.986], [10.092, 5.897, 6.219], [3.587, 5.97, 0.88], [3.815, 7.282, 6.906], [6.463, 3.055, 10.209], [10.089, 9.981, 9.126], [1.752, 2.607, 7.63], [10.509, 10.461, 0.744], [9.777, 3.255, 1.42], [5.341, 8.648, 3.199], [3.453, 7.189, 4.161], [8.524, 7.842, 7.734], [4.59, 9.865, 6.843], [10.896, 1.474, 7.745], [3.705, 3.368, 5.255], [2.217, 8.287, 0.595], [7.502, 9.696, 0.184], [6.41, 7.797, 5.894], [1.755, 5.508, 6.671], [4.249, 1.692, 9.079], [8.336, 2.298, 8.402], [2.063, 4.54, 9.723], [5.191, 8.52, 0.566], [1.842, 2.78, 2.061], [8.316, 4.526, 3.637], [0.653, 7.859, 5.301], [8.996, 11.088, 6.79], [6.267, 8.546, 9.228], [10.29, 1.471, 10.362], [7.546, 4.714, 6.48], [5.4, 5.392, 4.588], [9.436, 9.356, 4.881], [6.705, 5.044, 1.264], [10.659, 7.345, 10.903], [0.853, 5.23, 0.597], [10.901, 3.529, 4.664], [1.473, 0.277, 9.184], [7.185, 1.897, 1.931], [1.949, 11.118, 0.495], [8.433, 1.981, 4.988], [4.36, 4.591, 7.348], [10.722, 6.496, 3.265], [3.01, 0.952, 6.223], [0.625, 0.131, 5.191], [4.669, 1.336, 3.504]]}}, "structure_relaxed_by_dft": {"cubic_cell_side_angstrom": 11.356, "positions_angstrom": {"Hf": [[3.429, 5.365, 5.289], [6.342, 1.672, 8.694], [9.484, 2.846, 3.452], [3.802, 2.566, 7.203], [3.059, 8.933, 7.92], [5.219, 1.775, 1.642], [0.624, 2.621, 9.28], [2.449, 3.887, 0.563], [9.326, 0.398, 8.616], [4.743, 0.173, 5.241], [5.796, 4.816, 10.82], [6.842, 9.043, 2.057], [3.663, 7.567, 10.798], [2.898, 5.699, 8.35], [1.441, 9.723, 4.793], [0.342, 5.753, 5.039], [3.071, 0.595, 10.374], [8.557, 11.253, 4.665], [4.59, 8.432, 5.093], [0.423, 5.86, 10.186], [5.689, 10.017, 10.416], [1.204, 0.499, 7.079]], "La": [[8.185, 6.569, 4.92], [1.816, 2.535, 4.297], [0.259, 1.185, 1.122], [8.77, 3.558, 10.425], [8.417, 7.916, 9.995], [3.344, 9.962, 2.006], [6.962, 9.712, 7.168], [6.373, 3.246, 4.943], [0.653, 9.524, 10.486], [1.645, 6.845, 2.403], [10.203, 9.001, 2.603], [9.586, 3.692, 6.881], [5.334, 6.223, 2.485], [6.234, 6.241, 7.819], [8.429, 0.381, 0.779], [10.49, 8.573, 6.89], [9.114, 5.616, 1.602]], "N": [[1.887, 7.326, 9.227], [3.624, 9.739, 9.766], [1.944, 4.956, 3.95], [10.699, 4.335, 9.27], [1.113, 9.338, 2.855], [1.853, 2.25, 10.876], [7.879, 7.441, 2.452], [3.404, 10.059, 4.448], [5.635, 1.678, 6.728], [6.615, 10.778, 4.975], [1.42, 9.769, 7.117], [7.484, 5.621, 9.929], [7.164, 11.271, 9.295], [4.525, 6.025, 9.641], [4.864, 0.233, 0.372]], "O": [[8.14, 10.41, 2.689], [4.43, 3.44, 0.825], [9.919, 0.9, 3.022], [10.085, 5.986, 6.233], [3.6, 5.976, 0.879], [3.774, 7.23, 6.832], [6.422, 2.986, 10.262], [10.031, 9.883, 9.056], [1.758, 2.613, 7.608], [10.394, 10.434, 0.688], [9.764, 3.233, 1.445], [5.283, 8.592, 3.17], [3.481, 7.083, 4.081], [8.434, 7.799, 7.666], [4.56, 9.83, 6.775], [10.826, 1.513, 7.705], [3.762, 3.308, 5.22], [2.16, 8.244, 0.564], [7.439, 9.63, 0.18], [6.378, 7.772, 5.812], [1.741, 5.407, 6.597], [4.246, 1.714, 9.062], [8.29, 2.299, 8.399], [2.013, 4.513, 9.73], [5.142, 8.501, 0.557], [1.833, 2.704, 2.072], [8.303, 4.506, 3.62], [0.755, 7.747, 5.205], [8.94, 11.062, 6.753], [6.167, 8.503, 9.148], [10.227, 1.481, 10.32], [7.524, 4.685, 6.436], [5.435, 5.339, 4.558], [9.543, 9.359, 4.845], [6.769, 5.014, 1.189], [10.516, 7.25, 10.969], [0.841, 5.223, 0.673], [10.896, 3.599, 4.706], [1.433, 0.328, 9.151], [7.114, 1.885, 2.043], [1.931, 11.073, 0.494], [8.461, 1.996, 5.009], [4.322, 4.569, 7.306], [10.657, 6.442, 3.251], [3.003, 0.942, 6.217], [0.648, 0.239, 5.136], [4.515, 1.224, 3.437]]}}, "run_times": ["melt and quench on the learned potential PET-MAD-S 1.6 (with VASP's single points, to correct its pressure), 6 runs (101 atoms): 7,033 to 10,905 s each on 4 vCPUs (AMD EPYC).", "r²SCAN+rVV10 relaxation in VASP, 6 runs (101 atoms): 671 to 7,266 s each on 16 vCPUs (AMD EPYC, Intel Xeon).", "r²SCAN response to a field in VASP, 4 runs (101 atoms): 1,597 to 3,235 s each on 16 vCPUs (AMD EPYC, Intel Xeon).", "r²SCAN+rVV10 force constants in VASP, 4 runs (101 atoms): 789 to 1,309 s each on 16 vCPUs (AMD EPYC, Intel Xeon).", "r²SCAN+rVV10 elastic constants in VASP, 6 runs (101 atoms): 1,544 to 8,328 s each on 16 vCPUs (AMD EPYC, Intel Xeon).", "HSE06 levels in VASP, 4 runs (101 atoms): 378 to 505 s each on 16 vCPUs (AMD EPYC, Intel Xeon).", "r²SCAN optical spectrum in VASP, 4 runs (101 atoms): 919 to 1,739 s each on 16 vCPUs (AMD EPYC, Intel Xeon)."]}